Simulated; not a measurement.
{"formula": "Eu9MgB20O41S2", "space_group": "P6_3/m", "property": "a calculation that gave no result", "of": "relaxed structure and ground state", "method": {"name": "AM05", "program": "VASP 6.6.1", "in_general": "The crystal is relaxed with density functional theory in VASP, a plane-wave PAW code, using AM05, a GGA functional, with spin. DFT starts from a learned potential's guess (PET-MAD or PET-OMat) where that lies near the starting structure, and from the starting structure too where the guess goes far. A few collinear magnetic orders are tried wherever a moment survives, and the relaxation keeps the starting symmetry unless such an order lowers it. All this is at 0 K, for perfectly ordered crystals, without zero-point energy, spin–orbit coupling, a Hubbard U or long-range dispersion forces. VASP gives the energies, forces and stresses, and our own optimiser moves the atoms and the cell, with the stress corrected for the finite cutoff."}, "notes": ["Its times may leave out other runs that it had begun."], "structure": {"relaxed_in": null, "starting_structure": "a measured one from the Crystallography Open Database", "before_relaxation": {"space_group": "P6_3/m", "cell": {"a": 8.271, "c": 24.919}, "sites": [["Eu", "6h", 0.0898, 0.3155, 0.25], ["Eu", "12i", 0.1081, 0.7729, 0.6038], ["Mg", "2b", 0, 0, 0], ["B", "4f", "1/3", "2/3", 0.5313], ["B", "12i", 0.1357, 0.5019, 0.6999], ["B", "12i", 0.1386, 0.7328, 0.0377], ["B", "12i", 0.1447, 0.628, 0.1318], ["O", "4f", "1/3", "2/3", 0.5886], ["O", "6h", 0.4254, 0.3911, 0.25], ["O", "12i", 0.0259, 0.3968, 0.6538], ["O", "12i", 0.0858, 0.8592, 0.0527], ["O", "12i", 0.1127, 0.5926, 0.0728], ["O", "12i", 0.1796, 0.6971, 0.6939], ["O", "12i", 0.1845, 0.4806, 0.1484], ["O", "12i", 0.2042, 0.734, 0.5132], ["S", "4e", 0, 0, 0.1711]]}}, "notes_on_the_results": {"notes": ["It was stopped before it finished."]}, "run_times": {"this_calculation": ["The learned potential PET-OMat, first guess at the structure, which DFT may not use (146 atoms): 31 s on 4 vCPUs (AMD EPYC).", "VASP, AM05 single point, unfinished, 2 runs (146 atoms, 9 k-points, spin-polarised, light settings): 10 h each on 32 vCPUs.", "Together these used 640 vCPU-hours."]}}